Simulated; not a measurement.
{"title": "Selective deposition: a molecule's loss from a full layer of SiMe₂(NMe₂)₂ [bis(dimethylamino)dimethylsilane] on methylated amorphous SiO₂ (a model of SiOCH), with 2.8 Si–CH₃ and 1.4 OH per nm², by H₂ [hydrogen]", "notation": "A star marks what is bound to the surface. Where an atom or a bond is called the face's, it may be the layer's.", "scope": "Only a few sorts of loss were searched, and “the by-product” is whatever leaves the layer. No other isomer of what leaves was searched.", "series": [{"series": "Selective deposition: a molecule's loss from a layer of SiMe₂(NMe₂)₂ [bis(dimethylamino)dimethylsilane] on each surface, by H₂ [hydrogen]", "what_changes": "the surface"}, {"series": "Selective deposition: a molecule's loss from a layer of each inhibitor on methylated amorphous SiO₂ (a model of SiOCH), with 2.8 Si–CH₃ and 1.4 OH per nm², by H₂ [hydrogen]", "what_changes": "the inhibitor"}, {"series": "Selective deposition: a molecule's loss from a layer of SiMe₂(NMe₂)₂ [bis(dimethylamino)dimethylsilane] on methylated amorphous SiO₂ (a model of SiOCH), with 2.8 Si–CH₃ and 1.4 OH per nm², by each co-reactant", "what_changes": "the co-reactant"}], "method": {"slab": "The slab was cut from a glass that the learned potential PET-MAD-S 1.6 quenched from the melt, and that r²SCAN+rVV10 relaxed to zero stress. Its lower part is held, and the cut bonds there are capped with H or OH. That potential chose which silanols to condense, and CH₃ then took the place of four of the six OH that were left. One OH lies in the open, and the other is sheltered, on a Si that also bears a CH₃. r²SCAN+rVV10 relaxed that, and found none of a learned potential's annealed forms lower. It carries a layer of SiC₄H₁₂N from SiMe₂(NMe₂)₂, held by Si–O bonds, in place of some of the face's H (SiMe₂(NMe₂)₂ + H* → SiC₄H₁₂N* + C₂H₇N), with 1 in the cell, or 0.7 per nm². Learned potentials proposed that packing, and it's full by our own criterion. For each sort of loss up to three molecules were tried, from the half that the potential finds better held (or the nearest pairs, for a disulfide), and the easiest is given. A weaker one may go sooner, and the last ones later. For this record DFT relaxed all but the 34 held atoms of the slab's 126 (Si₃₀C₈H₃₁NO₅₆), in a periodic cell of 12.05 by 12.04 Å at 91° (1.45 nm²) that is 30 Å high.", "dft": "Plane-wave PAW DFT, with a cutoff of 540 eV (around which the plane waves fade out), the Γ point alone, Gaussian smearing of 0.01 eV and a dipole correction. Each gas is one molecule in a box, at the same cutoff. Structures were converged on r²SCAN+rVV10's own forces, to 0.03 eV/Å unless a doubt says otherwise, by our optimiser, in which a learned potential only chooses the next point. Each energy is then a single point with a search for lower electronic states, magnetic ones included. The values in HSE06-D3(BJ), optB88-vdW, rev-vdW-DF2 and ωB97M-V are such single points on r²SCAN+rVV10's structures, and not those methods' own minima or saddles.", "search_for_poses": "The bound state is the lowest unreacted one that the searches for reactions met, so only places near the reacting sites were tried.", "search_for_reactions": "The sorts of reaction were chosen by rule, from the molecule's groups and the face's sites. Each was searched with the potential PET-MAD (PET-MAD-S 1.6, learned from r²SCAN without spin), with D3(BJ) added, from many docked starts at a few sites of each kind, by climbing from half-made bonds and by driving them. DFT followed the likeliest paths of the likeliest sorts, going by their tops and by how firmly their products are held. A product is its own path's, and a lower one may lie at another site. A saddle has a negative curvature in DFT, and was followed down on both sides. No barrier was searched for between the gas, the bound state and a path's own start. A lower path, or another reaction altogether, may exist.", "warnings": "The optimiser's points go through the program's interface for dynamics, which can warn of a trajectory's energy whenever the search jumps to an unrelated structure. A real change of electronic state at a given structure shows against its single point, and is then listed as a doubt.", "states": "All of these are r²SCAN+rVV10's, unless a key names another method. An atom's number is its place in the cell, and a bonded neighbour is any atom within about 1.3 times the sum of the covalent radii, which at a saddle can be a mere contact. Energies count from the surface before the step, with any arriving gas far away. An imaginary wavenumber is from DFT's curvature along a direction that the optimiser's model gave, so its size is a lower limit. A slab's gap and edges are those of the whole thin slab at its k-points, surface states and underside included, so they aren't the material's own. Where a molecule has no bound empty level, its LUMO is a state of its box. The dipole is the whole cell's, and is positive where its positive end is on top. Lists of vibrations hold the other atoms still, and so can give a smaller imaginary one. Positions are those of the molecule and the atoms that hold it, with the vacuum along +z."}, "known_errors": ["This method's transition states missed our check against measurements: r²SCAN+rVV10 put 18 of 19, mostly of small molecules on silicon and metals, lower against the gas than experiments do, and was off by 0.38 eV on average (76% of their mean size, or 3.7 decades in a rate at 250 °C), and rev-vdW-DF2 by 0.30 eV (59%). A second check judged r²SCAN+rVV10's mean errors by pass marks that we fixed beforehand. Its measurements are mostly of small molecules, and its desorptions mostly of weakly bound ones, near 200 K. The 55 free-energy barriers to desorption from metals were 22% off, mostly too high, which passes, but is no better than guessing one value for all (rev-vdW-DF2 was 30% off, mostly too low, and misses). Without Au and Ag r²SCAN+rVV10's error is 32%, which would miss. The 31 on bare oxides and graphite were 18% off, which passes (rev-vdW-DF2 was 29% off, and misses). The 20 prefactors of desorption were 1.5 decades off, mostly too high, which only just passes, but is no better than guessing one value for all. The 16 free-energy barriers to a first reaction on metals were 26% off, mostly too low, which misses (rev-vdW-DF2 was 26% off, mostly too low, and misses). The 14 free-energy barriers to a layer's decomposition on metals were 51% off, mostly too high, which misses, and is no better than guessing one value for all (rev-vdW-DF2 was 50% off, and misses). The worst was four times too high, in a perfect layer that left its fragments no free site, and 3 more layers gave no value. The 10 chances that a precursor reacts at a collision were 4.2 decades off, too high in 8, which misses, and is no better than guessing one value for all (rev-vdW-DF2 was 4.0 decades off, too high in 8, and misses). About half of those references are our estimates from the dose that saturates a face, whereas the calculation is for its best site. The 12 chances that H₂ or CH₄ reacts at a collision with a metal were 1.6 decades off, too high in 12, which passes (rev-vdW-DF2 was 1.0 decades off, too high in 10, and passes). The 43 full layers' densities were 27% off, which misses. On metals the outcome was right for 42 of 43 molecules that react on heating, and 18 of 27 that leave whole, which misses. Another 5 of its slowest cases hadn't ended. No rate was checked for a precursor of Mo, Ru or Hf, on a native oxide, or for any precursor on a layer.", "Outside the rates, energies are electronic ones, extrapolated to no smearing, with no zero-point, thermal or entropy terms and no spin–orbit coupling. They hold for this slab and coverage, and the slab's size wasn't varied for this case.", "The layer is one small, perfect patch, and its neighbours' rearranging adds noise to every energy. A molecule beside a gap, a step or an earlier loss may go much sooner. One that has made further bonds to the face or to its neighbours, which this layer leaves out, may go much later.", "These are calculated steps on ideal slabs, and no forecast of whether or where a film grows, even where the methods agree. A rule that we built on such steps called 22 of 50 published cases of selective deposition rightly (44%), where always saying “no selectivity” gets 25.", "The SiOCH slab may not be in its lowest form. "], "doubts": ["This is one patch of 1.5 nm² of one glass, whose sites differ from each other and from other patches'. It has strained small rings, and hollows about 5 Å deep. Its methyls are all on top, where a real low-k film also has them inside, and often pores."], "binding": {"value": {"quantity": "adsorption energy, which is negative where it binds. With its sign turned it's the barrier to desorption, if none lies in the way of adsorption", "eV": {"r²SCAN+rVV10": -0.05, "HSE06-D3(BJ)": -0.07, "optB88-vdW": -0.08, "rev-vdW-DF2": -0.06, "ωB97M-V": -0.07}, "agreement": "The slab's 5 methods with dispersion agree on the sign, and span 0.03 eV, about a value near zero."}, "held_by": "no bond or hydrogen bond, going by distances", "shortest_distances_Å": {"its H to the face's O": 2.84}, "states": {"the surface alone": {"bonded_neighbours_Å": {"Si71": "O106 1.59, O78 1.61, O65 1.62, O66 1.64", "O78": "Si71 1.61, Si74 1.64"}, "bader_charges_e": {"Si71": 3.36, "O78": -1.69}, "gap_eV": {"r²SCAN+rVV10": 3.84, "HSE06-D3(BJ)": 4.71}, "band_edges_from_the_vacuum_eV": {"r²SCAN+rVV10": {"highest_filled": -5.04, "lowest_empty": -1.21}, "HSE06-D3(BJ)": {"highest_filled": -5.71, "lowest_empty": -1.0}}, "dipole_e_Å": 0.03}, "the free molecule": {"bonded_neighbours_Å": {"H127": "H128 0.74", "H128": "H127 0.74"}, "bader_charges_e": {"H127": 0.0, "H128": 0.0}, "homo_lumo_gap_eV": {"r²SCAN+rVV10": 10.91, "HSE06-D3(BJ)": 11.49}}, "the bound molecule": {"bonded_neighbours_Å": {"Si71": "O106 1.59, O78 1.62, O65 1.62, O66 1.64", "O78": "Si71 1.62, Si74 1.64", "H127": "H128 0.74", "H128": "H127 0.74"}, "bader_charges_e": {"Si71": 3.36, "O78": -1.69, "H127": -0.01, "H128": 0.01, "sum over the atoms from the gas": 0.0}, "gap_eV": {"r²SCAN+rVV10": 3.84, "HSE06-D3(BJ)": 4.72}, "dipole_e_Å": 0.02}}, "vibrations": {"method": "r²SCAN+rVV10, harmonic, with imaginary wavenumbers written as negative", "moving_atoms": "H2", "zero_point_energy_less_the_reactants_eV": 0.04, "wavenumbers_per_cm": [4406, 204, 152, 134, 131, 112]}, "positions_Å": "O65 10.76 1.82 13.42; O66 10.60 -0.80 13.89; Si71 10.32 0.70 14.51; Si74 7.37 1.85 14.91; O78 8.77 1.00 14.82; O106 11.17 0.90 15.84; H127 8.64 -0.26 18.13; H128 8.87 0.05 17.50"}, "reactions": [{"sort": "the group's removal with the co-reactant", "equation": "C₄H₁₂NSi* + H₂ → C₄H₁₃NSi + H*", "reacting_bonds": {"where_the_path's_search_began": "with its hydrogen going to an O atom bonded to two Si, for the first molecule that was tried", "bonds_to_form": ["Si109–H127", "H128–O106"], "bonds_to_break": ["H127–H128", "Si109–O106"]}, "outcome": "One saddle was found on the path.", "values": [{"quantity": "barrier, from the bound molecule to the highest saddle", "eV": {"r²SCAN+rVV10": 2.55, "HSE06-D3(BJ)": 2.59, "optB88-vdW": 2.56, "rev-vdW-DF2": 2.45, "ωB97M-V": 2.71}, "agreement": "The slab's 5 methods with dispersion span 0.26 eV, or 10% of r²SCAN+rVV10's value."}, {"quantity": "energy of the highest saddle, from the reactants apart", "eV": {"r²SCAN+rVV10": 2.5, "HSE06-D3(BJ)": 2.52, "optB88-vdW": 2.48, "rev-vdW-DF2": 2.39, "ωB97M-V": 2.64}, "agreement": "The slab's 5 methods with dispersion agree on the sign, and span 0.25 eV, or 10% of r²SCAN+rVV10's value."}, {"quantity": "reaction energy with all the products on the surface, from the reactants apart", "eV": {"r²SCAN+rVV10": 1.07, "HSE06-D3(BJ)": 0.95, "optB88-vdW": 1.07, "rev-vdW-DF2": 1.0, "ωB97M-V": 1.08}, "agreement": "The slab's 5 methods with dispersion agree on the sign, and span 0.13 eV, or 12% of r²SCAN+rVV10's value."}, {"quantity": "reaction energy with the by-product in the gas, from the reactants apart", "eV": {"r²SCAN+rVV10": 1.63, "HSE06-D3(BJ)": 1.63, "optB88-vdW": 1.8, "rev-vdW-DF2": 1.53, "ωB97M-V": 1.66}, "agreement": "The slab's 5 methods with dispersion agree on the sign, and span 0.27 eV, or 17% of r²SCAN+rVV10's value."}, {"quantity": "desorption energy of the by-product, which includes the surface's relaxation afterwards, with no barrier searched for", "eV": {"r²SCAN+rVV10": 0.56, "HSE06-D3(BJ)": 0.67, "optB88-vdW": 0.73, "rev-vdW-DF2": 0.53, "ωB97M-V": 0.58}, "agreement": "The slab's 5 methods with dispersion agree on the sign, and span 0.20 eV, or 36% of r²SCAN+rVV10's value."}], "states": [{"state": "the path's start", "is": "a minimum", "energy_eV": -0.02, "lengths_Å": {"Si109–H127": 5.85, "H128–O106": 5.34, "H127–H128": 0.74, "Si109–O106": 1.65}}, {"state": "the saddle", "is": "a saddle", "energy_eV": 2.5, "lengths_Å": {"Si109–H127": 1.78, "H128–O106": 1.36, "H127–H128": 0.9, "Si109–O106": 2.16}, "angles_deg": {"H128–H127–Si109": 81, "O106–Si109–H127": 67, "H127–H128–O106": 152, "Si109–O106–H128": 59}, "imaginary_wavenumber_per_cm": 846, "bonded_neighbours_Å": {"O106": "Si71 1.59, Si109 2.16", "Si109": "N119 1.73, H127 1.78, H128 1.87, C114 1.85, C110 1.85, O106 2.16", "H127": "H128 0.90, Si109 1.78", "H128": "H127 0.90, Si109 1.87"}, "bader_charges_e": {"O106": -1.55, "Si109": 2.99, "H127": -0.43, "H128": 0.35}, "gap_eV": {"r²SCAN+rVV10": 4.18, "HSE06-D3(BJ)": 5.03}, "dipole_e_Å": 0.15}, {"state": "the path's end", "is": "a minimum", "energy_eV": 1.07, "lengths_Å": {"Si109–H127": 1.52, "H128–O106": 0.97, "H127–H128": 1.7, "Si109–O106": 3.52}, "bonded_neighbours_Å": {"O106": "H128 0.97, Si71 1.61", "Si109": "H127 1.52, N119 1.72, C114 1.86, C110 1.86", "H127": "Si109 1.52", "H128": "O106 0.97"}, "bader_charges_e": {"O106": -1.46, "Si109": 2.98, "H127": -0.72, "H128": 0.61}, "gap_eV": {"r²SCAN+rVV10": 3.82, "HSE06-D3(BJ)": 4.69}, "dipole_e_Å": -0.04}, {"state": "the surface after the step", "is": "a minimum", "lengths_Å": {"H128–O106": 0.96}, "bonded_neighbours_Å": {"O106": "H128 0.96, Si71 1.62", "H128": "O106 0.96"}, "bader_charges_e": {"O106": -1.43, "H128": 0.61}, "gap_eV": {"r²SCAN+rVV10": 6.29, "HSE06-D3(BJ)": 7.32}, "band_edges_from_the_vacuum_eV": {"r²SCAN+rVV10": {"highest_filled": -7.73, "lowest_empty": -1.44}, "HSE06-D3(BJ)": {"highest_filled": -8.57, "lowest_empty": -1.25}}, "dipole_e_Å": -0.14}, {"state": "the leaving gas", "is": "a molecule of SiC₄H₁₃N", "lengths_Å": {"Si109–H127": 1.5}, "bonded_neighbours_Å": {"Si109": "H127 1.50, N119 1.73, C110 1.87, C114 1.87", "H127": "Si109 1.50"}, "bader_charges_e": {"Si109": 2.98, "H127": -0.73}, "homo_lumo_gap_eV": {"r²SCAN+rVV10": 4.98, "HSE06-D3(BJ)": 5.35}}], "vibrations_at_its_top": {"method": "r²SCAN+rVV10, harmonic, with imaginary wavenumbers written as negative", "moving_atoms": "C4H14NOSi", "zero_point_energy_less_the_reactants_eV": 0.13, "wavenumbers_per_cm": [3146, 3138, 3124, 3113, 3112, 3107, 3036, 3033, 3020, 3015, 2955, 2931, 2391, 1578, 1515, 1495, 1488, 1476, 1467, 1449, 1446, 1445, 1441, 1430, 1291, 1272, 1271, 1175, 1163, 1112, 1111, 1076, 996, 947, 873, 853, 825, 800, 789, 710, 680, 611, 431, 393, 392, 321, 295, 276, 272, 252, 235, 223, 210, 193, 185, 136, 115, 91, 80, 54, 40, 15, -829]}, "positions_Å": {"the saddle": "Si71 10.35 0.67 14.53; O106 11.21 0.76 15.86; Si109 12.91 1.33 17.06; C110 11.66 2.10 18.19; H111 10.98 2.72 17.60; H112 11.05 1.33 18.66; H113 12.14 2.70 18.96; C114 13.61 2.15 15.56; H115 14.41 2.85 15.83; H116 12.84 2.68 15.00; H117 14.04 1.41 14.89; C118 14.08 0.39 19.37; N119 14.29 0.98 18.06; C120 15.50 0.47 17.45; H121 13.18 0.78 19.84; H122 14.93 0.62 20.02; H123 13.99 -0.71 19.32; H124 16.36 0.69 18.10; H125 15.70 0.93 16.48; H126 15.47 -0.62 17.31; H127 12.73 -0.43 16.91; H128 12.02 -0.18 16.40", "the surface after the step": "Si71 10.31 0.69 14.50; O106 11.12 0.87 15.89; H128 11.97 0.43 15.99"}}], "rates": {"about": "Rates are by transition-state theory, from each named method's energies on r²SCAN+rVV10's structures, with a value for each temperature. The spread is the range of the methods' logarithms. rev-vdW-DF2 and optB88-vdW are close kin, so their agreement shows little. Gases are ideal, with their translation, rigid rotation, symmetry number and spin. Calculated vibrations are r²SCAN+rVV10's harmonic ones, of the whole molecule and of the surface's light atoms that it engages. A small imaginary one counts as real, and any under 50 cm⁻¹ is raised to that. Every site is taken to cover 0.2 nm², to match the calculated one, to ignore its neighbours and to trap each molecule that strikes it while it's empty. Desorption follows from that by detailed balance. “At once” marks a constant over kT/h, about 10¹³ s⁻¹, where this theory fails and no spread is given. A reaction's rate is how fast an unreacted site is converted for good, if that were its only reaction. A layer's group that leaves as a molecule counts as lost only once it's in the gas. The rate includes the wait for a molecule, so it can't exceed the collisions, and methods that all reach that limit may still differ on the barrier. Tunnelling, other conformers and a weakly bound molecule's free gliding are left out, so the spread isn't the whole error. These are single steps on an ideal face, and not rates of growth.", "celsius": [150, 250, 350, 450], "gas_pressure_Pa": 10, "log10_collisions_with_a_site_per_second": [5.3, 5.2, 5.2, 5.1], "the_whole_molecule": {"vibrations": "calculated", "entropy_of_adsorption_J_per_mol_K_at_250_C_and_1_bar": -66, "desorption": {"log10_prefactor_per_second_at_250_C": 12.5, "log10_rate_constant_per_second": {"r²SCAN+rVV10": [12.9, 12.9, 12.8, 12.7], "rev-vdW-DF2": [12.9, 12.8, 12.7, 12.7], "optB88-vdW": [12.5, 12.5, 12.5, 12.5], "HSE06-D3(BJ)": [12.6, 12.6, 12.6, 12.5], "ωB97M-V": [12.7, 12.6, 12.6, 12.5], "spread": [0.4, 0.4, 0.3, 0.2]}}, "log10_share_of_sites_taken_if_it_did_not_react": {"r²SCAN+rVV10": [-7.7, -7.7, -7.6, -7.6], "rev-vdW-DF2": [-7.6, -7.6, -7.6, -7.5], "optB88-vdW": [-7.3, -7.3, -7.3, -7.3], "HSE06-D3(BJ)": [-7.4, -7.4, -7.4, -7.4], "ωB97M-V": [-7.4, -7.4, -7.4, -7.4], "spread": [0.4, 0.4, 0.3, 0.3]}}, "reactions": [{"equation": "C₄H₁₂NSi* + H₂ → C₄H₁₃NSi + H*", "vibrations": "calculated", "over_its_transition_state_from_the_bound_molecule": {"log10_prefactor_per_second_at_250_C": 9.7, "arrhenius_activation_energy_eV_at_250_C": {"r²SCAN+rVV10": 2.54, "rev-vdW-DF2": 2.44, "optB88-vdW": 2.55, "HSE06-D3(BJ)": 2.58, "ωB97M-V": 2.7}, "log10_rate_constant_per_second": {"r²SCAN+rVV10": [-20.6, -14.8, -10.9, -8.1], "rev-vdW-DF2": [-19.3, -13.8, -10.0, -7.3], "optB88-vdW": [-20.7, -14.9, -10.9, -8.1], "HSE06-D3(BJ)": [-21.1, -15.2, -11.2, -8.3], "ωB97M-V": [-22.5, -16.4, -12.2, -9.2], "spread": [3.2, 2.6, 2.2, 1.9]}}, "log10_reverse_rate_constant_per_second": {"r²SCAN+rVV10": [-4.4, -1.3, 0.8, 2.3], "rev-vdW-DF2": [-3.8, -0.9, 1.1, 2.6], "optB88-vdW": [-4.1, -1.1, 1.0, 2.4], "HSE06-D3(BJ)": [-5.9, -2.6, -0.3, 1.4], "ωB97M-V": [-5.9, -2.6, -0.3, 1.4], "spread": [2.1, 1.7, 1.4, 1.2]}, "desorption_of_its_by_product": {"log10_prefactor_per_second_at_250_C": 17.2, "arrhenius_activation_energy_eV_at_250_C": {"r²SCAN+rVV10": 0.45, "optB88-vdW": 0.62, "HSE06-D3(BJ)": 0.56, "ωB97M-V": 0.47}, "log10_rate_constant_per_second": {"r²SCAN+rVV10": [11.8, 12.9, "at once", "at once"], "rev-vdW-DF2": [12.2, "at once", "at once", "at once"], "optB88-vdW": [9.8, 11.2, 12.2, 12.8], "HSE06-D3(BJ)": [10.5, 11.8, 12.7, "at once"], "ωB97M-V": [11.6, 12.7, "at once", "at once"], "spread": [2.4, null, null, null]}}, "log10_chance_that_a_colliding_molecule_reacts_before_it_leaves": {"r²SCAN+rVV10": [-33.6, -27.7, -23.7, -20.8], "rev-vdW-DF2": [-32.2, -26.6, -22.8, -20.0], "optB88-vdW": [-33.2, -27.4, -23.5, -20.6], "HSE06-D3(BJ)": [-33.7, -27.8, -23.8, -20.9], "ωB97M-V": [-35.2, -29.0, -24.8, -21.7], "spread": [3.0, 2.4, 2.0, 1.7]}, "log10_rate_per_site_per_second": {"r²SCAN+rVV10": [-28.3, -22.5, -18.5, -15.6], "rev-vdW-DF2": [-26.9, -21.4, -17.6, -14.8], "optB88-vdW": [-28.0, -22.2, -18.3, -15.4], "HSE06-D3(BJ)": [-28.5, -22.6, -18.6, -15.7], "ωB97M-V": [-29.9, -23.8, -19.6, -16.6], "spread": [3.0, 2.4, 2.0, 1.8]}}]}, "run_times": ["r²SCAN+rVV10 relaxation, with the learned potential PET-MAD choosing the steps, 6 runs (109 to 128 atoms): 54 to 102 s each on 16 vCPUs (AMD EPYC, Intel Xeon).", "r²SCAN+rVV10 single point, with a search for lower electronic states, 9 runs (109 to 128 atoms): 83 to 96 s each on 16 vCPUs (AMD EPYC).", "r²SCAN+rVV10 relaxation of a molecule in the DFT code, with the learned potential PET-MAD choosing the steps, 2 runs (2 to 19 atoms): 13 to 79 s each on 8 vCPUs (AMD EPYC).", "r²SCAN+rVV10 single point of a molecule in the DFT code, with a search for lower electronic states, 2 runs (2 to 19 atoms): 18 to 70 s each on 8 vCPUs (AMD EPYC).", "search for the step's paths with the learned potential PET-MAD and D3(BJ) (128 atoms): 3,164 s on 32 vCPUs (AMD EPYC).", "r²SCAN+rVV10 search for saddles and their ends in the DFT code, with the learned potential PET-MAD choosing the steps (128 atoms): 1,298 s on 16 vCPUs (AMD EPYC).", "anneals by molecular dynamics, and relaxations with a learned potential, and not DFT (109 atoms): 24 s on one shared H100.", "rev-vdW-DF2 single point of a molecule in the DFT code, with a search for lower electronic states, 2 runs (2 to 19 atoms): 10 to 35 s each on 8 vCPUs (AMD EPYC, Intel Xeon).", "optB88-vdW single point of a molecule in the DFT code, with a search for lower electronic states, 2 runs (2 to 19 atoms): 10 to 51 s each on 8 vCPUs (AMD EPYC).", "HSE06-D3(BJ) single point of a molecule in the DFT code, with a search for lower electronic states, 2 runs (2 to 19 atoms): 9 to 66 s each on 8 vCPUs (AMD EPYC, Intel Xeon).", "ωB97M-V single point of a molecule in the DFT code, with a search for lower electronic states, 2 runs (2 to 19 atoms): 25 to 185 s each on 8 vCPUs (AMD EPYC).", "rev-vdW-DF2 single point, with a search for lower electronic states (126 atoms): 51 s on 16 vCPUs (AMD EPYC).", "optB88-vdW single point, with a search for lower electronic states (126 atoms): 71 s on 16 vCPUs (AMD EPYC).", "HSE06-D3(BJ) single point, with a search for lower electronic states (126 atoms): 15 s on one H200.", "ωB97M-V single point, with a search for lower electronic states (126 atoms): 26 s on one H200.", "rev-vdW-DF2 single points on 4 structures in the DFT code, with a search for lower electronic states (128 atoms): 280 s on 16 vCPUs (AMD EPYC).", "optB88-vdW single points on 4 structures in the DFT code, with a search for lower electronic states (128 atoms): 143 s on 16 vCPUs (AMD EPYC).", "HSE06-D3(BJ) single points on 4 structures in the DFT code, with a search for lower electronic states (128 atoms): 51 s on one H200.", "ωB97M-V single points on 4 structures in the DFT code, with a search for lower electronic states (128 atoms): 95 s on one H200.", "r²SCAN+rVV10 force constants by finite differences in the DFT code, 8 runs (109 to 128 atoms): 176 to 1,014 s each on 16 vCPUs (AMD EPYC, Intel Xeon).", "r²SCAN+rVV10 force constants by finite differences in the DFT code, 2 runs (2 to 19 atoms): 25 to 1,116 s each on 8 vCPUs (AMD EPYC)."]}